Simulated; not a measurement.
{"formula": "Cs4La3BiS8", "space_group": "R-3m", "property": "refractive index and optical absorption", "method": {"name": "r²SCAN+rVV10 by independent particles, moved to HSE06's gap, without excitons, local fields, phonons or spin–orbit coupling", "program": "dft", "known_error": "In our tests on 54 crystals with direct gaps over 1.2 eV, it missed the refractive index measured below the gap by 3% on average, while Abbe numbers were about a quarter too high, and absorption near the edge was often only half the measured."}, "notes": ["If p, d or f levels of Bi form a band edge, spin–orbit coupling mixes them, which can brighten a weak or forbidden transition, though not one that parity forbids. r²SCAN+rVV10 misplaces the f levels of La, so the transitions from or to them are unreliable.", "The onsets share the error of HSE06's gap. In our tests on 56 compounds of Tl, Pb or Bi, HSE06 without spin–orbit coupling missed the measured gap by 0.5 eV on average, and was usually too wide.", "The remaining notes are on the crystal's structure and ground state.", "Without spin–orbit coupling, the gap in r²SCAN+rVV10 of a compound of Pb, Bi or Po can be far wider than the real one, as it is in PbTe and Bi₂Te₃.", "With spin–orbit coupling a gap in r²SCAN+rVV10 is usually too narrow, so it needn't be nearer the real one than the gap without."], "caution": "Some of these results are doubtful; see the notes after them.", "values": {"refractive_index_at_long_wavelengths": 2.26, "electronic_permittivity": 5.1, "refractive_index_at_589_nm": 2.39, "refractive_index_at_589_nm_by_polarisation": {"across c": 2.43, "along c": 2.29}, "birefringence_at_long_wavelengths": 0.109, "birefringence_at_589_nm": 0.141, "abbe_number": 13, "onset_of_direct_absorption_at_1_per_μm_eV": 3.63, "onset_above_band_gap_eV": 0.53, "onset_of_direct_absorption_at_10_per_μm_eV": 3.85, "direct_absorption_at_589_nm_per_μm": 0, "efficiency_of_an_ideal_solar_cell_0.5_μm_thick_by_direct_absorption_percent": 0.8}, "structure": {"cell": {"a": 8.545, "c": 24.095}, "sites": [["Cs", "3a", 0, 0, 0], ["Cs", "9e", 0.5, 0, 0], ["La", "9d", 0.5, 0, 0.5], ["Bi", "3b", 0, 0, 0.5], ["S", "6c", 0, 0, 0.23], ["S", "18h", 0.1647, 0.8353, 0.5633]], "relaxed_in": "r²SCAN+rVV10", "starting_structure": "a calculated one from the Alexandria database"}, "ground_state": {"method": "r²SCAN+rVV10", "program": "dft", "energy_above_hull_meV_per_atom": 2, "magnetic_order": "none"}, "notes_on_the_results": {"notes": ["Every transition is moved up by 0.59 eV, which makes the least direct gap 3.48 eV, as in HSE06. The band gap in HSE06 is 3.10 eV, and without phonons nothing is absorbed between the two. The calculated cell is nearly 4 copies of a smaller one, whose bands it folds together, so the least direct gap here may be an indirect gap of that smaller cell.", "The transition across r²SCAN+rVV10's least direct gap, at Γ in this cell's folded zone, is weak: its Kane energy 2|p|²/m is 0.26 eV, as a mean over polarisations (0.36 across c and 0.06 along c). Several states lie at each end, and the Kane energy is summed over those at one end. The first transition at that point whose mean Kane energy is 1 eV or more lies 0.15 eV higher.", "The polarisations' onsets lie close together: their spread, from where one reaches 1 per μm to where all do, is 0.03 eV.", "Up to 10 eV, the mean ε₂, smoothed by 0.1 eV, has peaks of 8.3 at 5.2 eV and 6.9 at 7.7 eV.", "Sunlight (AM1.5G) offers 1.4 mA/cm² above the band gap of 3.10 eV, of which a film 500 nm thick on a mirror, with no reflection at its front, absorbs 0.3 by direct transitions. With only the radiative loss of a perfect absorber with that gap, a film's efficiency would be 0.8%.", "Spin–orbit coupling, which is left out, narrows the band gap by 0.31 eV, and may move the onsets by as much. A solar cell's efficiency could be far from this one."]}, "run_times": {"this_property": ["HSE06 single point with band energies (16 atoms, 25 k-points, bands at 3 k-points): 33 s on 16 vCPUs (Intel Xeon).", "r²SCAN+rVV10 single point with independent-particle optics (16 atoms, 50 k-points, 190 bands, k·p interpolation between the k-points): 3.1 min on 4 vCPUs (Intel Xeon).", "r²SCAN+rVV10 single point with independent-particle optics (16 atoms, 50 k-points, 1 k-point for the optics, 73 empty bands): 75 s on 4 vCPUs (Intel Xeon).", "Together these used 26 vCPU-minutes."]}}